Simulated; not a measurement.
{"formula": "LaYMg", "space_group": "I4mm", "property": "relaxed structure and formation energy", "method": {"name": "r²SCAN", "program": "dft", "known_error": "On alloys and other crystals with few anions or none in our tests, it missed measured formation enthalpies by 0.05 eV per atom and volumes by 1.5% on average. Its competing phases and elements may have used any of our builds. Put on one zero, their energies agreed within 0.13 meV per atom in nine of ten, but about one magnetic run in fifty ended in another state."}, "notes": ["A learned potential took the relaxation's first steps, and DFT finished it. No distortion of lower symmetry was looked for, except any that an order of spins or orbitals brings, so the crystal may be unstable against one.", "The hull is built from a list of measured and predicted phases of these elements, in the same method. Most of those were relaxed by a learned potential and then loosely by DFT, which in a few left the potential's cell as it was.", "In our tests the cohesive energies of 22 transition metals missed by 0.4 eV per atom on average, and a compound carries its elements' errors in proportion.", "The states at the Fermi level are averaged over about 0.1 eV.", "The formation energy is relative to double hcp La, hcp Y (ferromagnetic in r²SCAN, unlike the real metal; the moments lower that metal by about 40 meV per Y atom) and hcp Mg.", "Our list of phases has no other structure of this formula, so none was compared.", "r²SCAN can give a metal moments that are too large, or that the real one lacks, and can choose the wrong order."], "caution": "Some of these results are doubtful; see the notes after them.", "values": {"formation_energy_eV_per_atom": -0.055, "energy_above_hull_meV_per_atom": 29, "cohesive_energy_eV_per_atom": 3.31, "band_gap_eV": 0.0, "states_at_fermi_level_per_eV_per_atom": 0.86, "unenhanced_sommerfeld_coefficient_mJ_per_K2_per_mol_of_atoms": 2.03, "density_g_per_cm3": 4.38, "volume_Å3_per_atom": 31.87, "magnetic_order": "ferromagnetic", "kind_of_order_is_decided_in_this_method": false, "net_moment_μB_per_formula_unit": 0.73, "dimensions_of_bonding": 3, "is_polar": true, "nearest_neighbours_Å": {"Y–Mg": 3.31, "La–Mg": 3.48}, "neighbours": {"La": "4 Mg at 3.48 Å, 4 Y at 3.66 Å and 4 La at 3.79 Å", "Y": "4 Mg at 3.31 Å, 4 La at 3.66 Å and 4 Y at 3.79 Å", "Mg": "4 Y at 3.31 Å and 4 La at 3.48 Å"}, "shortest_distances_of_other_pairs_Å": {"Mg–Mg": 3.79}, "lowest_mixture_of_other_formulas": [{"formula": "LaMg", "space_group": "Pm-3m", "share_of_atoms": 0.667, "formation_energy_eV_per_atom": -0.125, "structure_is_from": "the Materials Project"}, {"formula": "Y", "share_of_atoms": 0.333}], "energy_above_that_mixture_meV_per_atom": 29}, "structure": {"cell": {"a": 3.79, "c": 13.312}, "sites": [["La", "2a", 0, 0, 0], ["Y", "2a", 0, 0, 0.3125], ["Mg", "2a", 0, 0, 0.667]], "relaxed_in": "r²SCAN", "before_relaxation": {"source": "a calculated one from the Alexandria database", "space_group": "I4mm", "cell": {"a": 3.802, "c": 13.021}, "sites": [["La", "2a", 0, 0, 0], ["Y", "2a", 0, 0, 0.3118], ["Mg", "2a", 0, 0, 0.6659]]}}, "notes_on_the_results": {"notes": ["The magnetic order is undecided, since the lowest states are too close to rank with confidence."]}, "run_times": {"relaxation_and_ground_state": ["The learned potential PET-MAD, first guess at the structure, which DFT may not use (3 atoms): 11 s on 4 vCPUs (AMD EPYC).", "r²SCAN single point, 9 runs: from 6 s (3 atoms, 512 k-points, light settings) to 22 s (6 atoms, 256 k-points, spin-polarised, light settings) on 4 vCPUs (AMD EPYC), summing to 2.2 min.", "r²SCAN single point, 3 runs (6 atoms, spin-polarised): from 15 s (288 k-points, light settings) to 66 s (1,600 k-points) on 16 vCPUs (AMD EPYC), summing to 97 s.", "r²SCAN relaxation (3 atoms, 400 k-points, spin-polarised, 5 steps): 18 s on 4 vCPUs (AMD EPYC).", "r²SCAN relaxation, 3 runs (spin-polarised): from 20 s (6 atoms, 200 k-points, 5 steps) to 38 s (3 atoms, 3,200 k-points, 6 steps) on 16 vCPUs (AMD EPYC), summing to 88 s.", "r²SCAN single point with band energies (3 atoms, 3,200 k-points, bands at 210 k-points, spin-polarised): 26 s on 16 vCPUs (AMD EPYC).", "Together these used 67 vCPU-minutes."]}}